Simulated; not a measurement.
{"formula": "YScZn2Sn2", "space_group": "P6_3/mmc", "property": "relaxed structure and formation energy", "method": {"name": "r²SCAN", "program": "dft", "known_error": "On alloys and other crystals with few anions or none in our tests, it missed measured formation enthalpies by 0.05 eV per atom and volumes by 1.5% on average. Its competing phases and elements may have used any of our builds. Put on one zero, their energies agreed within 0.13 meV per atom in nine of ten, but about one magnetic run in fifty ended in another state."}, "notes": ["A learned potential took the relaxation's first steps, and DFT finished it. No distortion of lower symmetry was looked for, except any that an order of spins or orbitals brings, so the crystal may be unstable against one.", "The values with spin–orbit coupling rest on a further run, with no atom moved. All the others leave it out.", "The hull is built from a list of measured and predicted phases of these elements, in the same method. Most of those were relaxed by a learned potential and then loosely by DFT, which in a few left the potential's cell as it was.", "In our tests the cohesive energies of 22 transition metals missed by 0.4 eV per atom on average, and a compound carries its elements' errors in proportion.", "The states at the Fermi level are averaged over about 0.1 eV.", "Our list of phases has no other structure of this formula, so none was compared.", "r²SCAN puts grey tin, the reference for Sn, about 0.1 eV per atom too far below white tin, the metal (against the real difference in Mehl et al., arXiv:2010.07168). So a metal's formation energy can be about 0.1 eV too high for each Sn atom, as our fit to measured intermetallics also finds, with a wide scatter. That changes its energy above the hull only where elemental Sn is a competing phase."], "structure": {"cell": {"a": 4.387, "c": 15.775}, "sites": [["Y", "2a", 0, 0, 0], ["Sc", "2b", 0, 0, 0.25], ["Zn", "4f", "1/3", "2/3", 0.1672], ["Sn", "4f", "1/3", "2/3", 0.6179]], "relaxed_in": "r²SCAN", "before_relaxation": {"source": "a calculated one from the Open Quantum Materials Database", "space_group": "P6_3/mmc", "cell": {"a": 4.448, "c": 15.426}, "sites": [["Y", "2a", 0, 0, 0], ["Sc", "2b", 0, 0, 0.25], ["Zn", "4f", "1/3", "2/3", 0.1643], ["Sn", "4f", "1/3", "2/3", 0.6172]]}}, "values": {"formation_energy_eV_per_atom": -0.608, "energy_above_hull_meV_per_atom": 0, "cohesive_energy_eV_per_atom": 3.54, "band_gap_eV": 0.0, "states_at_fermi_level_per_eV_per_atom": 0.16, "unenhanced_sommerfeld_coefficient_mJ_per_K2_per_mol_of_atoms": 0.38, "density_g_per_cm3": 6.34, "volume_Å3_per_atom": 21.92, "magnetic_order": "none", "formation_energy_with_spin_orbit_eV_per_atom": -0.609, "band_gap_with_spin_orbit_eV": 0.0, "states_at_fermi_level_with_spin_orbit_per_eV_per_atom": 0.16, "dimensions_of_bonding": 3, "is_polar": false, "nearest_neighbours_Å": {"Zn–Zn": 2.61, "Zn–Sn": 2.65, "Sc–Zn": 2.85, "Y–Sn": 3.14}, "neighbours": {"Y": "6 Sn at 3.14 Å and 6 Zn at 3.66 Å", "Sc": "6 Zn at 2.85 Å and 6 Sn at 3.28 Å", "Zn": "1 Zn at 2.61 Å, 3 Sn at 2.65 Å, 3 Sc at 2.85 Å and 3 Y at 3.66 Å", "Sn": "3 Zn at 2.65 Å, 3 Y at 3.14 Å and 3 Sc at 3.28 Å"}, "shortest_distances_of_other_pairs_Å": {"Y–Sc": 3.94}, "lowest_mixture_of_other_formulas": [{"formula": "ScZnSn", "space_group": "P6_3/mmc", "share_of_atoms": 0.5, "formation_energy_eV_per_atom": -0.508, "structure_is_by_analogy": true}, {"formula": "YZnSn", "space_group": "P6_3/mmc", "share_of_atoms": 0.5, "formation_energy_eV_per_atom": -0.685, "structure_is_from": "the Materials Project"}], "energy_above_that_mixture_meV_per_atom": -11}, "notes_on_the_results": {"notes": ["The formation energy is relative to hcp Y (ferromagnetic in r²SCAN, unlike the real metal; the moments lower that metal by about 40 meV per Y atom), hcp Sc (ferromagnetic in r²SCAN, unlike the real metal; the moments lower that metal by about 40 meV per Sc atom), hcp Zn and grey Sn.", "The relaxed crystal is itself among the listed phases, one from OQMD.", "No lower state came from starting with parallel spins.", "Its electrons could fill whole bands, but these overlap the next by at least 0.98 eV."]}, "run_times": {"relaxation_and_ground_state": ["The learned potential PET-MAD, first guess at the structure, which DFT may not use (12 atoms): 11 s on 4 vCPUs (AMD EPYC).", "r²SCAN single point, 5 runs (12 atoms): from 10 s (192 k-points, light settings) to 25 s (484 k-points) on 4 vCPUs (AMD EPYC), summing to 92 s.", "r²SCAN relaxation (12 atoms, 243 k-points, 4 steps): 8 s on 16 vCPUs (AMD EPYC).", "r²SCAN single point with band energies (12 atoms, 243 k-points, bands at 101 k-points): 12 s on 16 vCPUs (AMD EPYC).", "r²SCAN single point with density of states (12 atoms, 98 k-points, 784-point k-mesh for the density of states): 19 s on 4 vCPUs (AMD EPYC).", "r²SCAN+SOC single point with density of states (12 atoms, 98 k-points, 784-point k-mesh for the density of states): 15 s on 16 vCPUs (AMD EPYC).", "Together these used 17 vCPU-minutes."]}}